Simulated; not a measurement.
{"formula": "Na6FeBr6Cl2", "space_group": "Fm-3m", "property": "effective masses", "method": {"name": "r²SCAN+U+rVV10 without spin–orbit coupling or phonons, as the bare bands' conductivity masses, averaged over each edge's carriers at 300 K", "program": "The DFT code and BoltzTraP2 26.3.1"}, "notes": ["The distance to the next band is the least at one k-point, among the states within 0.1 eV of the edge.", "The masses are averaged over magnetic domains.", "The moments are held in their order, which a real crystal may have lost at 300 K. Another order, even of nearly the same energy, can halve or double a heavy mass.", "Values are capped at 50 mₑ. A heavier mass is only rough, and the interpolation's noise can make it far too light.", "These masses can depend strongly on the U, and with the same U two codes differed by a quarter in one of our tests. Real carriers in such a crystal may hop as small polarons, which are left out.", "The remaining notes are on the crystal's structure and ground state.", "In our tests on five chlorides and bromides, the gap in r²SCAN with a U was up to 1.5 eV too narrow.", "r²SCAN+U+rVV10 can choose the wrong magnetic order, or give one to a crystal that really has none."], "caution": "Some of these results are doubtful; see the notes after them.", "values": {"electron_mass_mₑ": "over 50", "electron_density_of_states_mass_mₑ": 15, "effective_density_of_conduction_states_at_300_K_per_cm3": 1.4e+21, "distance_to_the_next_conduction_band_of_its_spin_eV": 0.22, "hole_mass_mₑ": "over 50", "hole_density_of_states_mass_mₑ": 14, "effective_density_of_valence_states_at_300_K_per_cm3": 1.3e+21, "distance_to_the_next_valence_band_of_its_spin_eV": 0.14}, "structure": {"cell": {"a": 11.507}, "sites": [["Na", "24d", 0, 0.25, 0.25], ["Fe", "4a", 0, 0, 0], ["Br", "24e", 0.2325, 0, 0], ["Cl", "8c", 0.25, 0.25, 0.25]], "relaxed_in": "r²SCAN+U+rVV10 (U = 2.5 eV on Fe)", "starting_structure": "a calculated one, made by putting other elements into a structure from the Materials Project or the Crystallography Open Database and relaxing it with the learned potential PET-OMat"}, "ground_state": {"method": "r²SCAN+U+rVV10", "program": "dft", "energy_above_hull_meV_per_atom": 14, "magnetic_order": "antiferromagnetic"}, "notes_on_the_results": {"notes": ["Electrons: 140 mₑ in all directions. Their density-of-states mass, with all bands and valleys, is 14.8 mₑ. At the edge's own wavevector, the next band of its spin lies 0.29 eV higher. Among the states within 0.1 eV of the edge, that vertical distance falls to about 0.22 eV.", "Holes: 76 mₑ in all directions. Their density-of-states mass, with all bands and valleys, is 13.7 mₑ. At the edge's own wavevector, the next band of its spin lies 0.35 eV lower. Among the states within 0.1 eV of the edge, that vertical distance falls to about 0.14 eV.", "The magnetic cell is twice as large as the crystal's primitive cell. That folds the bands, so the next band can be the same one, brought from another wavevector.", "The remaining notes are on the crystal's structure and ground state.", "The spins lie 8.1 Å or more apart and hardly couple, so they would be paramagnetic at all but the lowest temperatures."], "on_the_method": {"known_error": "We have no test on magnets or on bands as narrow as its electrons' and holes', whose masses depend strongly on the functional and the U, and whose real carriers often hop as small polarons."}}, "run_times": {"this_property": ["r²SCAN+U+rVV10 single point with band energies, 5 runs (30 atoms, 64 k-points, spin-polarised): from 12 s (bands at 1 k-point) to 6.9 min (bands at 320 k-points) on 16 vCPUs, summing to 13 min.", "BoltzTraP2, band interpolation and Boltzmann transport (30 atoms, 12 bands, 68 irreducible k-points): 2 s on 4 vCPUs (Intel Xeon).", "Together these used 3.5 vCPU-hours."]}}